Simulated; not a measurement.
{"formula": "Cs3RbRu2O8", "space_group": "P-3m1", "property": "refractive index and optical absorption", "method": {"name": "r²SCAN by independent particles, moved to HSE06's gap, without excitons, local fields, phonons or spin–orbit coupling", "program": "dft", "known_error": "We have no test on magnets, and in our tests on 54 other crystals with direct gaps over 1.2 eV, it missed the refractive index measured below the gap by 3% on average."}, "notes": ["In a magnet one shift for all transitions is crude, and those within an ion's own shell, which colour many such crystals, are missing.", "The onsets share the error of HSE06's gap. In our one test on a magnet of a 4d or 5d metal HSE06's gap was about 2 eV wider than the measured one, and in 44 magnetic insulators of 3d metals it missed by 0.7 eV on average.", "The remaining notes are on the crystal's structure and ground state.", "r²SCAN can choose the wrong magnetic order, or give one to a crystal that really has none."], "caution": "Some of these results are doubtful; see the notes after them.", "structure": {"cell": {"a": 6.5, "c": 8.474}, "sites": [["Cs", "1a", 0, 0, 0], ["Cs", "2d", "1/3", "2/3", 0.3394], ["Rb", "1b", 0, 0, 0.5], ["Ru", "2d", "1/3", "2/3", 0.793], ["O", "2d", "1/3", "2/3", 0.9991], ["O", "6i", 0.1874, 0.8126, 0.712]], "relaxed_in": "r²SCAN", "starting_structure": "a calculated one from the Alexandria database"}, "values": {"refractive_index_at_long_wavelengths": 1.84, "electronic_permittivity": 3.38, "refractive_index_at_589_nm": 1.9, "refractive_index_at_589_nm_by_polarisation": {"across c": 1.88, "along c": 1.94}, "birefringence_at_long_wavelengths": 0.056, "birefringence_at_589_nm": 0.059, "abbe_number": null, "onset_of_direct_absorption_at_1_per_μm_eV": 2.69, "onset_above_band_gap_eV": 0.02, "onset_of_direct_absorption_at_10_per_μm_eV": 3.59, "direct_absorption_at_589_nm_per_μm": 0, "efficiency_of_an_ideal_solar_cell_0.5_μm_thick_by_direct_absorption_percent": 5.2}, "ground_state": {"method": "r²SCAN", "program": "dft", "energy_above_hull_meV_per_atom": 3, "magnetic_order": "antiferromagnetic"}, "notes_on_the_results": {"notes": ["Every transition is moved up by 1.32 eV, which makes the least direct gap 2.68 eV, as in HSE06. That is also its band gap, to within 0.02 eV.", "The transition across r²SCAN's least direct gap is weak: its Kane energy 2|p|²/m is 0.01 eV, as a mean over polarisations (0.02 across c and 0.01 along c). The first transition at that point whose mean Kane energy is 1 eV or more lies 2.32 eV higher.", "The polarisations' onsets lie close together: their spread, from where one reaches 1 per μm to where all do, is 0.08 eV.", "Up to 10 eV, the mean ε₂, smoothed by 0.1 eV, has 8 peaks, of which the lowest in energy and the most prominent are 0.48 at 2.8 eV, 5.1 at 5.0 eV, 5.1 at 6.5 eV and 5.6 at 7.2 eV.", "The mean index rises by 0.0764 from 656 to 486 nm, for an Abbe number of 11.8, which doesn't count, since the crystal absorbs at or near those wavelengths.", "Sunlight (AM1.5G) offers 4.2 mA/cm² above the band gap of 2.67 eV, of which a film 500 nm thick on a mirror, with no reflection at its front, absorbs 2.4. With only the radiative loss of a perfect absorber with that gap, a film's efficiency would be 5.2%.", "The order of its spins splits polarisations that the given structure makes alike, so the spread of the onsets is unsure, and the birefringence may owe something to that order.", "The remaining notes are on the crystal's structure and ground state.", "Without a U, the gap in r²SCAN of a compound with moments on an open d shell can be several times too narrow.", "The ground state leaves out spin–orbit coupling, which is strong on Ru, and can change or remove the moments, and with them the order and any gap."]}, "run_times": {"this_property": ["HSE06 single point with band energies (28 atoms, 16 k-points, bands at 6 k-points, spin-polarised): 94 s on 32 vCPUs (Intel Xeon).", "r²SCAN single point with independent-particle optics (28 atoms, 72 k-points, 252 bands, k·p interpolation between the k-points, spin-polarised): 4.3 min on 16 vCPUs (Intel Xeon).", "r²SCAN single point with independent-particle optics (28 atoms, 72 k-points, 1 k-point for the optics, 60 empty bands, spin-polarised): 45 s on 16 vCPUs (AMD EPYC).", "Together these used 2.2 vCPU-hours."]}}